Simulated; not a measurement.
{"formula": "BaZrZn4", "space_group": "P6/mmm", "property": "optical response and colour of a metal", "method": {"name": "r²SCAN", "program": "dft", "known_error": "In our tests on 21 metals, its reflectance near 633 nm missed the measured one by 4 percentage points in the median, but by 19 to 28 in copper, TiN and AuAl₂, and in an earlier test by 38 in VN."}, "notes": ["The spectrum is that of independent particles, without local fields or spin–orbit coupling. The free electrons' damping isn't calculated, but taken as 0.1 eV. The transitions between bands are smeared by 0.1 eV, and their lifetimes, which would smooth peaks and dips, are left out.", "A reflectance is a flat surface's at normal incidence, and the colour is that of its mirror reflection in daylight. They and ε are means over polarisations. The film is free-standing and has that mean ε, and the sunlight is AM1.5G. The sphere is far smaller than the wavelength, and a value for a range is a mean over photon energy. The dip is the lowest clear local minimum from 390 to 750 nm, and its place is only rough.", "The lowest plasmon is taken as the first energy at which ε₁ rises through zero with an ε₂ under 2, or under 5 if that zero is sharp. The strongest peak of energy loss can lie far higher. Over 8 eV ε₁ often grazes zero, so the plasmon can be many eV wide, and another zero could have counted. Its energy hasn't been tested against measurement."], "values": {"unscreened_plasma_energy_of_free_electrons_eV": 3.07, "least_unscreened_plasma_energy_over_polarisations_eV": 1.72, "polarisation_of_plasmon_and_onset": "across c", "lowest_plasmon_eV": 11.33, "interband_onset_eV": null, "reflectance_percent": {"450 nm": 51, "550 nm": 52, "633 nm": 53, "650 nm": 53}, "permittivity_at_633_nm": {"ε1": 1.0, "ε2": 22}, "dip_in_reflectance": {"wavelength_nm": 700, "reflectance_percent": 49}, "interband_ε2": {"0.5 eV": 45, "0.75 eV": 24, "1 eV": 17, "1.25 eV": 19, "1.5 eV": 18, "2 eV": 20, "3 eV": 8.8, "5 eV": 8.9}, "colour_CIELAB": {"L*": 78, "a*": -2, "b*": 2, "C*": 3}, "sunlight_absorbed_by_an_opaque_piece_percent": 47, "daylight_through_a_10_nm_film_percent": 25, "width_of_hyperbolic_range_eV": 0.0, "absorption_of_a_small_sphere_in_water_um2_per_um3": {"400 to 700 nm": 20, "700 to 1350 nm": 6.1}, "mean_interband_ε2_from_800_to_2500_nm": 22}, "structure": {"cell": {"a": 4.402, "c": 7.937}, "sites": [["Ba", "1a", 0, 0, 0], ["Zr", "1b", 0, 0, 0.5], ["Zn", "4h", "1/3", "2/3", 0.325]], "relaxed_in": "r²SCAN", "starting_structure": "a guess, made by putting other elements into a known structure and scaling its cell"}, "ground_state": {"method": "r²SCAN", "program": "dft", "energy_above_hull_meV_per_atom": 0, "magnetic_order": "none"}, "notes_on_the_results": {"notes": ["The free electrons' plasma energy is 3.07 eV (3.6 across c and 1.7 along c). The plasmon is given for light polarised across c, where the crystal conducts best. That polarisation's ε₁ first rises through zero at 1.12 eV, but with an ε₂ of 20 that is too damped to count as a plasmon. The lowest zero that is sharp, or has little loss, is the plasmon at 11.33 eV.", "Up to 8 eV, the mean ε₂ of the transitions between bands has a local peak of 9.1 at 5.1 eV. For light polarised across c, the ε₂ of the transitions between bands is already over 1 at 0.3 eV, the lowest energy that is looked at, so no onset is given. A clear window, in which it stays under 1 just above the plasmon, is looked for only where the plasmon lies under 5 eV.", "At 633 nm, depending on the polarisation, it reflects 50% across c and 60% along c, a contrast of 10 points.", "The absorption of a small sphere of it in water has no strong, clear peak between 0.5 and 5 eV, but rises to 48 μm² per μm³ by 5 eV. The sphere's plasmon needs ε₁ near −3.5 and a small ε₂.", "From 5.03 eV to 5.98 eV, ε₁ is negative for one polarisation and positive for another, and that is the widest of several such stretches. But to count as hyperbolic it has to be larger in size than ε₂ in both, and no such range is 0.05 eV wide. Within that stretch it comes nearest at 5.56 eV, where ε is −3.4 + 6.0i across c and 2.8 + 6.2i along c."]}, "run_times": {"this_property": ["r²SCAN single point with independent-particle optics (6 atoms, 600 k-points, 85 bands, k·p interpolation between the k-points): 36 s on 4 vCPUs (AMD EPYC)."]}}